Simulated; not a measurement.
{"formula": "Y8CuAg2", "space_group": "C2/m", "property": "Bader charges", "method": {"name": "r²SCAN, with Bader's analysis of the density", "program": "our DFT code", "known_error": "In our tests on over 100 crystals, our DFT code's and VASP's mean charges of an element differed by 0.01 e in the median, and by about 0.3 e at most, in perchlorates, where our DFT code's match a calculation with all the electrons."}, "notes": ["Sites are numbered by element in the order of the structure's list, and are given only where an element's atoms differ by 0.05 e or more.", "A Bader charge is not an oxidation state: in a salt it's usually smaller, and in an alloy it also counts how the atoms share the space.", "Our own script averages the atoms' charges, and gives any maximum of the density on a bond between two like atoms of a non-metal or metalloid to those atoms.", "Electrons between the atoms, as in an electride, count as an atom's unless the density has a maximum there."], "caution": "The crystal's structure or ground state is in some doubt; see the notes after the results.", "values": {"mean_charges_e": {"Y": 1.02, "Cu": -2.72, "Ag": -2.74}, "charges_of_unlike_sites_e": {"Y1": 0.76, "Y2": 1.24, "Y3": 1.07, "Y4": 1.02}, "mean_basin_volumes_Å3": {"Y": 22.9, "Cu": 38.4, "Ag": 40.6}}, "structure": {"cell": {"a": 17.71, "b": 5.217, "c": 6.832, "beta": 106.61}, "sites": [["Y", "4i", 0.09, 0, 0.4439], ["Y", "4i", 0.163, 0, 0.9739], ["Y", "4i", 0.2999, 0, 0.6834], ["Y", "4i", 0.4703, 0, 0.2128], ["Cu", "2a", 0, 0, 0], ["Ag", "4i", 0.315, 0, 0.2754]], "relaxed_in": "r²SCAN", "starting_structure": "a calculated one from the Alexandria database"}, "ground_state": {"method": "r²SCAN", "program": "our DFT code", "energy_above_hull_meV_per_atom": 44, "magnetic_order": "ferromagnetic"}, "notes_on_the_results": {"notes": ["The remaining notes are on the crystal's structure and ground state.", "DFT often gives a metal weak moments that the real one lacks, so this one's may not be real."]}, "run_times": {"this_property": ["Our DFT code, r²SCAN single point with Bader charges (11 atoms, 320 k-points, spin-polarised): 80 s on 16 vCPUs (AMD EPYC)."]}}